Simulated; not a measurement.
{"formula": "TiVIrAl", "space_group": "F-43m", "property": "relaxed structure and formation energy", "method": {"name": "r²SCAN", "program": "dft", "known_error": "On alloys and other crystals with few anions or none in our tests, it missed measured formation enthalpies by 0.05 eV per atom and volumes by 1.5% on average. Its competing phases and elements may have used any of our builds. Put on one zero, their energies agreed within 0.13 meV per atom in nine of ten, but about one magnetic run in fifty ended in another state."}, "notes": ["A learned potential took the relaxation's first steps, and DFT finished it. No distortion of lower symmetry was looked for, except any that an order of spins or orbitals brings, so the crystal may be unstable against one.", "The values with spin–orbit coupling rest on a further run, with no atom moved and the spins started along c. All the others leave it out.", "The hull is built from a list of measured and predicted phases of these elements, in the same method. Most of those were relaxed by a learned potential and then loosely by DFT, which in a few left the potential's cell as it was.", "In our tests the cohesive energies of 22 transition metals missed by 0.4 eV per atom on average, and a compound carries its elements' errors in proportion.", "Our list of phases has no other structure of this formula, so none was compared.", "In an intermetallic compound, boride, carbide or silicide of a transition metal, the gap in r²SCAN can be too wide as well as too narrow.", "r²SCAN can choose the wrong magnetic order, or give one to a crystal that really has none."], "structure": {"cell": {"a": 6.149}, "sites": [["Ti", "4a", 0, 0, 0], ["V", "4c", 0.25, 0.25, 0.25], ["Ir", "4d", 0.75, 0.75, 0.75], ["Al", "4b", 0.5, 0.5, 0.5]], "relaxed_in": "r²SCAN", "before_relaxation": {"source": "a calculated one from the Open Quantum Materials Database", "space_group": "F-43m", "cell": {"a": 6.168}, "sites": [["Ti", "4a", 0, 0, 0], ["V", "4c", 0.25, 0.25, 0.25], ["Ir", "4d", 0.75, 0.75, 0.75], ["Al", "4b", 0.5, 0.5, 0.5]]}}, "values": {"formation_energy_eV_per_atom": -0.875, "energy_above_hull_meV_per_atom": 0, "cohesive_energy_eV_per_atom": 5.89, "band_gap_eV": 0.35, "gap_is_direct": false, "least_direct_gap_eV": 1.14, "density_g_per_cm3": 9.08, "volume_Å3_per_atom": 14.53, "magnetic_order": "ferromagnetic", "kind_of_order_is_decided_in_this_method": true, "net_moment_μB_per_formula_unit": 3.0, "formation_energy_with_spin_orbit_eV_per_atom": -0.87, "band_gap_with_spin_orbit_eV": 0.33, "dimensions_of_bonding": 3, "is_polar": false, "nearest_neighbours_Å": {"Ti–Ir": 2.66, "Ti–V": 2.66, "V–Al": 2.66}, "neighbours": {"Ti": "4 V at 2.66 Å, 4 Ir at 2.66 Å and 6 Al at 3.07 Å", "V": "4 Ti at 2.66 Å, 4 Al at 2.66 Å and 6 Ir at 3.07 Å", "Ir": "4 Ti at 2.66 Å, 4 Al at 2.66 Å and 6 V at 3.07 Å", "Al": "4 V at 2.66 Å, 4 Ir at 2.66 Å and 6 Ti at 3.07 Å"}, "lowest_mixture_of_other_formulas": [{"formula": "Ti13Ir8Al9", "space_group": "R3m", "share_of_atoms": 0.433, "formation_energy_eV_per_atom": -0.921, "structure_is_by_analogy": true}, {"formula": "V3Ir", "space_group": "Pm-3n", "share_of_atoms": 0.32, "formation_energy_eV_per_atom": -0.563, "structure_is_from": "the Materials Project"}, {"formula": "Ti8Ir7Al15", "space_group": "Imm2", "share_of_atoms": 0.233, "formation_energy_eV_per_atom": -0.896, "structure_is_by_analogy": true}, {"formula": "V3Al", "space_group": "Fm-3m", "share_of_atoms": 0.013, "formation_energy_eV_per_atom": -0.278, "structure_is_from": "our own calculations"}], "energy_above_that_mixture_meV_per_atom": -83}, "notes_on_the_results": {"notes": ["The formation energy is relative to ω-Ti (lower in r²SCAN than its usual form), bcc V, fcc Ir and fcc Al.", "The band gap runs from the top of the valence bands at Γ in the majority spin to the bottom of the conduction bands at a point near k = (0.54, 0.54, 0) in the other. The least direct gap within one spin lies at X. Here k is in the reciprocal axes of the conventional cell."]}, "run_times": {"relaxation_and_ground_state": ["The learned potential PET-OMat, first guess at the structure, which DFT may not use (4 atoms): 9 s on 4 vCPUs (AMD EPYC).", "r²SCAN single point, 12 runs: from 4 s (4 atoms, 7×7×7 k-mesh, light settings) to 19 s (16 atoms, 128 k-points, spin-polarised, light settings) on 4 vCPUs (AMD EPYC), summing to 1.7 min.", "r²SCAN relaxation (4 atoms, 7×7×7 k-mesh, spin-polarised, 4 steps): 8 s on 4 vCPUs (AMD EPYC).", "r²SCAN relaxation (8 atoms, 392 k-points, spin-polarised, 4 steps): 9 s on 16 vCPUs (AMD EPYC).", "r²SCAN single point with band energies, 4 runs (4 atoms, spin-polarised): from 5 s (6×6×6 k-mesh, bands at 13 k-points) to 9 s (9×9×9 k-mesh, bands at 74 k-points) on 4 vCPUs (AMD EPYC), summing to 28 s.", "r²SCAN+SOC single point with band energies (4 atoms, 6×6×6 k-mesh, bands at 13 k-points): 12 s on 4 vCPUs (AMD EPYC).", "Together these used 13 vCPU-minutes."]}}